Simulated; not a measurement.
{"material": "amorphous C₅₇Si₁₇N₁₄H₁₂ at 3.048 g/cm³", "family": "covalent amorphous films", "design": {"base": "C", "second": "H", "second_percent": 12, "third": "Si", "third_percent": 17, "fourth": "N", "fourth_percent": 14, "packing": 103}, "nominal_atomic_percent": {"C": 57.0, "H": 12.0, "N": 14.0, "Si": 17.0}, "method": "Learned potentials (NEPs) cooled 6 melts of about 108 atoms (starting temperature 4000 K) at 8.8 to 35 K/ps, at the design's density. Of several coolings of each, the amorphous one of lowest energy was annealed by the learned potential PET-MAD. The amorphous ones were 6 from NEP89. r²SCAN+rVV10 then relaxed each glass's atoms at 0 K. Springs hindered gas molecules from forming while it was hot, and where there is Si they also hinder any O from bonding to C or H. The density is an input. So fast a quench leaves far more dangling bonds than a real film has, and the composition may really crystallise or unmix. VASP then calculated the cells in r²SCAN+rVV10 at one k-point, without spin. A cell counts as relaxed if no force is over 0.15 eV/Å. A learned potential proposes how the ions follow a strain or a field, and directions in which it slides are pinned. That can leave one cell's modulus a fifth too high. The moduli are Voigt's averages, an upper bound. Neighbours are counted within 0.4 Å of the sum of their covalent radii but not across four-membered rings, and their means are over the atoms other than hydrogen. The mean bond length averages each kind of bond's median, and leaves out bonds to hydrogen. The formation energy is from the elements' crystals and molecules, whose runs had their own cutoff and k-meshes, with no correction. The electrons' responses are plain r²SCAN's. The spectrum is of independent electrons on a finer mesh, with the empty bands raised by HSE06's shift. The index is at 633 nm, from ε∞ in a finite field, with that spectrum's dispersion. A defect's absorption can pull a cell's index below √ε∞.", "check_against_measurements": {"summary": "Against measurements on deposited films, at their measured densities, this method's mean error, and its root-mean-square error in a change, were: Young's modulus 15% high and 31% (9 cases, and 4 with no value); index 31% high and 76% (10 cases, and 7 with no value); dielectric constant κ 4% low and 23% (13 cases, and 1 with no value). Over amorphous materials of all sorts, they were 1% high and 2% for 50 bond lengths, and 1% high and 13% for 53 coordination numbers. The index did no better than predicting no change. No formation energy or thermal conductivity was compared.", "properties": {"Young's modulus": {"bar": "missed, with an error in a change of 31%, against a bar of 22% and 143% for predicting no change", "least_change_taken_as_resolved": "37%"}, "dielectric constant κ": {"bar": "missed, with an error in a change of 23%, against a bar of 15% and 40% for predicting no change", "least_change_taken_as_resolved": "27%"}, "mean bond length": {"bar": "missed, with an error in a change of 2.7% among films, against a bar of 2% and 22% for predicting no change", "least_change_taken_as_resolved": "4%"}, "mean coordination number": {"bar": "missed, with an error in a change of 13% (15% among films), against a bar of 10% and 69% for predicting no change", "least_change_taken_as_resolved": "17%"}}, "failed": {"refractive index": "an error in a change of 76%, against a bar of 3.5% and 18% for predicting no change"}}, "caution": "Some of these results are doubtful; see the notes after them.", "density_g_per_cm3": {"mean": 3.048, "standard_error": 0.0, "cells": 6}, "youngs_modulus_gpa": {"mean": 376.724, "standard_error": 7.402, "cells": 6}, "mean_coordination": {"mean": 3.595, "standard_error": 0.009, "cells": 6}, "mean_bond_length_angstrom": {"mean": 1.629, "standard_error": 0.004, "cells": 6}, "formation_energy_ev_per_atom": {"mean": 0.133, "standard_error": 0.01, "cells": 6}, "pressure_gpa": {"mean": 18.663, "standard_error": 1.025, "cells": 6}, "reuss_lower_bound_on_youngs_modulus_gpa": 351.106, "neighbours": {"C": {"C": {"number": 2.848, "median_distance_angstrom": 1.485}, "H": {"number": 0.188, "median_distance_angstrom": 1.086}, "N": {"number": 0.024, "median_distance_angstrom": 1.446}, "Si": {"number": 0.481, "median_distance_angstrom": 1.868}}, "H": {"C": {"number": 0.885, "median_distance_angstrom": 1.086}, "N": {"number": 0.09, "median_distance_angstrom": 1.038}, "Si": {"number": 0.026, "median_distance_angstrom": 1.458}}, "N": {"C": {"number": 0.1, "median_distance_angstrom": 1.446}, "H": {"number": 0.078, "median_distance_angstrom": 1.038}, "Si": {"number": 2.878, "median_distance_angstrom": 1.718}}, "Si": {"C": {"number": 1.609, "median_distance_angstrom": 1.868}, "N": {"number": 2.355, "median_distance_angstrom": 1.718}, "Si": {"number": 0.236, "median_distance_angstrom": 2.538}}}, "notes_on_the_results": {"known_limit": "A later test found that the cells of amorphous C₅₇Si₁₇N₁₄H₁₂ at 3.048 g/cm³ (a packing of 103) have partly unmixed. On average, C is 76% of the atoms in a cell's richer half and 32% in the other, where a random mix would give about 65% and 49%. The means over the cells may therefore depend on their size, and needn't be a uniform film's. ", "remarks": ["Cell 1 gave no response to a field. The electrons didn't reach self-consistency.", "Cell 2 gave no response to a field. Its ε∞ was very uneven or far too large, as a level in the gap can make it, and is left out.", "Cell 4 gave no response to a field. Its gap in r²SCAN is under 0.25 eV, which is too narrow for a finite field.", "HSE06's highest filled and lowest empty levels at Γ, which may be a defect's, lie 1.09, 1.04, 1.29, 0.32 eV apart in the cells. It puts the six levels on each side of the gap 0.66 eV further apart, on average, than r²SCAN does."]}, "run_times": ["melt and quenches on learned NEPs in LAMMPS, and an anneal on PET-MAD-S 1.6, 6 runs (107 to 109 atoms): 6,045 to 7,665 s each on 4 vCPUs (AMD EPYC).", "r²SCAN+rVV10 relaxation in VASP, 6 runs (107 to 109 atoms): 328 to 674 s each on 16 vCPUs (AMD EPYC).", "r²SCAN response to a field in VASP, with no result, 2 runs: 92 to 1,796 s each on 16 vCPUs (AMD EPYC).", "r²SCAN+rVV10 elastic constants in VASP, 6 runs (107 to 109 atoms): 489 to 1,489 s each on 16 vCPUs (AMD EPYC).", "HSE06 levels in VASP, 4 runs (107 to 109 atoms): 68 to 360 s each on 16 vCPUs (AMD EPYC).", "r²SCAN optical spectrum in VASP, 4 runs (107 to 109 atoms): 297 to 454 s each on 16 vCPUs (AMD EPYC).", "r²SCAN response to a field in VASP, 2 runs (107 to 109 atoms): 914 to 1,004 s each on 16 vCPUs (AMD EPYC).", "r²SCAN+rVV10 force constants in VASP, 2 runs (107 to 109 atoms): 511 to 586 s each on 16 vCPUs (AMD EPYC)."]}